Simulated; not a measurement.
{"formula": "Na3MnIn3S8", "space_group": "R-3m", "property": "orbital make-up of the electronic states", "method": {"name": "r²SCAN, with Löwdin's projections of the states", "program": "our DFT code", "known_error": "In our tests on 61 crystals, our DFT code and VASP agreed within 0.05 eV on a centre and 1 point on a share nine times in ten, but another choice of orbitals often changes a share by 10 to 60% of itself, and typically moves a centre by 0.1 eV, or by 0.3 for an early metal's d and 0.7 for a metal's p."}, "notes": ["Our DFT code projects the states on free atoms' orbitals, made orthogonal by Löwdin's method, and our own script averages over energy, so counts and shares are approximate.", "A shell's centre is the mean energy of the middle 80% of its filled states, over all its element's atoms, and its marks are the means around their 10% and 90% points. Its count includes its share of the bonds, so a formally empty shell has one too.", "Energies are from the valence-band top, and states are counted down to −12 eV, or −17 for In 5s, In 5p and S 3p. A shell may have gaps between its marks, so its centre is a mean and needn't be a level. Weight in a distant band can pull a mark far out, and the centre too.", "The shares of the highest filled and the lowest empty state are means over any states that are degenerate with them. Those within 0.3 eV can differ, since a flatter band nearby can outweigh that state.", "The rest of the states lies in shells that aren't named, such as most elements' outer s, or in no orbital, as between the atoms. Most metals' empty p shells aren't projected on, so their neighbours' counts and shares take in part of that weight.", "These states are calculated without spin–orbit coupling, which would split In 5p.", "The remaining notes are on the crystal's structure and ground state.", "r²SCAN can choose the wrong magnetic order, or give one to a crystal that really has none."], "caution": "The crystal's structure or ground state is in some doubt; see the notes after the results.", "values": {"filled_shells": {"Mn 3d": {"electrons_per_atom": 5.3, "centre_eV": -3.02, "lower_mark_eV": -4.3, "upper_mark_eV": -1.7}, "In 5s": {"electrons_per_atom": 0.9, "centre_eV": -5.78, "lower_mark_eV": -12.6, "upper_mark_eV": -3.5}, "In 5p": {"electrons_per_atom": 1.5, "centre_eV": null, "lower_mark_eV": null, "upper_mark_eV": -1.5}, "S 3p": {"electrons_per_atom": 4.8, "centre_eV": -1.91, "lower_mark_eV": -4.3, "upper_mark_eV": -0.3}}, "shares_within_0.3_eV_of_the_valence_band_top_percent": {"S 3p": 96, "In 5p": 1, "Mn 3d": 1, "the rest": 2}, "shares_within_0.3_eV_of_the_conduction_band_bottom_percent": {"S 3p": 59, "Mn 3d": 32, "In 5p": 3, "the rest": 5}, "shares_of_the_highest_filled_state_percent": {"S 3p": 98, "the rest": 2}, "shares_of_the_lowest_empty_state_percent": {"S 3p": 55, "Mn 3d": 34, "In 5p": 4, "the rest": 6}}, "structure": {"cell": {"a": 7.477, "c": 20.123}, "sites": [["Na", "9d", 0.5, 0, 0.5], ["Mn", "3a", 0, 0, 0], ["In", "9e", 0.5, 0, 0], ["S", "6c", 0, 0, 0.2603], ["S", "18h", 0.1533, 0.8467, 0.0684]], "relaxed_in": "r²SCAN", "starting_structure": "a calculated one from the Alexandria database"}, "ground_state": {"method": "r²SCAN", "program": "our DFT code", "energy_above_hull_meV_per_atom": 35, "magnetic_order": "antiferromagnetic"}, "notes_on_the_results": {"notes": ["Part of In 5p lies far down, among the s bands, which pull its lower mark down to −12.4 eV, and can pull its centre too, which comes out at −6.08 eV, so neither is given as a value.", "The remaining notes are on the crystal's structure and ground state.", "Without a U, the gap in r²SCAN of a compound with moments on an open d shell can be several times too narrow."]}, "run_times": {"this_property": ["Our DFT code, r²SCAN single point with density of states (30 atoms, 48 k-points, 405-point k-mesh for the density of states, spin-polarised): 2.5 min on 16 vCPUs (Intel Xeon)."]}}